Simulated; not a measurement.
{"formula": "SiC", "space_group": "P6_3mc", "property": "point defect", "of": {"defect": "Hf on C's site", "site": ["C", "2b", "1/3", "2/3", 0.4381]}, "method": {"name": "HSE06 supercell at one k-point, with the atoms relaxed from where r²SCAN left them after a search in PBEsol, and corrected for its size", "program": "VASP 6.6.1, with our DFT code for the band gap and the permittivities, and pydefect 0.10.1 for the correction", "known_error": "Twelve levels of V to Ni in five semiconductors, none an oxide or halide, lay 0.2 eV too near the valence band on average and up to 0.75; those tests had no relaxation in the hybrid and no 4d or 5d guest. This method failed a later check on impurities of many sorts, though it would have passed without the cases in Ge. It missed 11 of 52 measured levels, and we allowed at most a fifth. With each missed one put at a band edge, it was off by 17% of the gap on average, and a guess of mid-gap by 24%. That leaves out 54 more, which it hadn't settled or hadn't been run for. Of the 33 in hosts other than Ge it missed 2, and was off by 9%, against that guess's 24%."}, "notes": ["Spin–orbit coupling is left out, though it is strong in the 5d shell of Hf, so any level or spin that involves that shell is less sure.", "The remaining notes are on the crystal's structure and ground state.", "A crystal with this formula and space group has been made, but this one began from another, predicted structure, and needn't have the same arrangement of atoms.", "The gap in r²SCAN is typically 20 to 30% too narrow, by our tests."], "caution": "Some of these results are doubtful; see the notes after them.", "values": {"stable_charges": null, "transition_levels": null}, "structure": {"cell": {"a": 3.078, "c": 10.076}, "sites": [["Si", "2a", 0, 0, 0], ["Si", "2b", "1/3", "2/3", 0.2501], ["C", "2a", 0, 0, 0.1874], ["C", "2b", "1/3", "2/3", 0.4381]], "relaxed_in": "r²SCAN", "starting_structure": "a calculated one from the Alexandria database"}, "ground_state": {"method": "r²SCAN", "program": "our DFT code", "energy_above_hull_meV_per_atom": 0, "magnetic_order": "none"}, "notes_on_the_results": {"notes": ["Charges from +4 to −2 were calculated, in a supercell of 96 atoms whose images lie 10.1 Å apart. There, at one mean-value k-point, away from Γ, VASP relaxed 75 defect structures with PBEsol, and then, with r²SCAN, the best at each charge that the defect held. A relaxation stops, often at its first step in the second functional, once it is predicted to gain under 4 meV more in the first or 8 meV in the second, and that gain is counted. One that runs out of steps may have up to 50 meV left. The size correction (after Kumagai and Oba) uses a static permittivity of 9.8 to 10.4 by axis. Each of two sites of C had its own search through the charges. The numbers here are for the site C2, on which the defect costs least in r²SCAN, to within 0.1 eV, in mid-gap.", "The defect's levels aren't settled, since not every starting structure settled in the search for a distortion that traps a hole there. What follows is what came out all the same, and none of it is settled.", "VASP then relaxed the perfect cell and seven of the defect's structures in HSE06, on the same lattice. The perfect cell's atoms hardly moved. The valence-band top is the perfect cell's highest level, moved by r²SCAN's step from its k-point to the true top, and the gap of 3.1 eV is HSE06's by our DFT code.", "As the Fermi level rises through the gap, the defect's charge goes from +3 to +2, then +1, then 0, then −1. (+3/+2) lies 0.23 eV above the valence-band top and 2.91 eV below the conduction-band bottom. (+2/+1) lies 1.87 eV above the valence-band top and 1.27 eV below the conduction-band bottom. (+1/0) lies 2.48 eV above the valence-band top and 0.67 eV below the conduction-band bottom. (0/−1) lies 2.78 eV above the valence-band top and 0.36 eV below the conduction-band bottom.", "Counting from the valence-band top, the study from r²SCAN's energies, in the same gap, has (+3/+2) at 0.37 eV; (+2/+1) at 1.95 eV; (+1/0) at 2.52 eV; (0/−1) at 2.84 eV.", "At a charge of 0, it has 4 C at 2.30 to 2.42 Å and 6 Si at 2.34 to 2.80 Å, where C had 4 Si at 1.89 Å (of which 1 Si is now 2.89 Å away), and lies 1.3 Å off the site, and one Si atom has moved 0.7 Å away from the defect's site. At a charge of −1, with one unpaired electron and 66% of the atoms' spin on one Hf, it has 4 C at 2.31 to 2.42 Å and 6 Si at 2.36 to 2.79 Å, where C had 4 Si at 1.89 Å (of which 1 Si is now 2.88 Å away), and lies 1.3 Å off the site, and one Si atom has moved 0.8 Å away from the defect's site. At a charge of +1, with one unpaired electron and 68% of the atoms' spin on one Hf, it has 4 C at 2.22 to 2.46 Å and 6 Si at 2.28 to 2.68 Å, where C had 4 Si at 1.89 Å (of which 1 Si is now 3.05 Å away), and lies 1.5 Å off the site. At a charge of +2, it has 4 C at 2.18 to 2.44 Å and 5 Si at 2.31 to 2.51 Å, where C had 4 Si at 1.89 Å (of which 1 Si is now 3.14 Å away), and lies 1.5 Å off the site. At a charge of +3, with one unpaired electron and 41% of the atoms' spin on one Hf, it has 4 C at 2.17 to 2.41 Å and 5 Si at 2.30 to 2.50 Å, where C had 4 Si at 1.89 Å (of which 1 Si is now 3.28 Å away), and lies 1.6 Å off the site.", "The defect's own relaxation in HSE06 gained 0.01 eV at +4, 0.01 eV at +3, 0.01 eV at +2, 0.01 eV at +1, 0.02 eV at 0, 0.02 eV at −1 and 0.02 eV at −2.", "At a charge of +1 the defect can capture a hole from the valence-band top, which frees 1.87 eV. Its luminescence isn't settled, since its levels aren't, so these numbers are only for information. The atoms then move, by 1.0 amu^½ Å in mass-weighted distance, and give 0.29 eV to phonons, so the emission peaks at 1.58 eV. Of that relaxation, 0.10 eV is the correction for the cell's size, mostly for the ions' polarisation beyond it. The motion and its forces are only those within the cell. By the forces that set off that motion, the phonons' mean energy is 81 meV, and so the Huang–Rhys factor is 3.6. That makes the band 0.36 eV wide at half its height in the cold, and 0.38 eV at 300 K. The two states' parabolas cross 2.2 eV up, which is the classical barrier to capture without light. Any error in HSE06's gap passes into these energies.", "Where Hf has a partly filled d or f shell, its levels are less sure, since its starting structures and spins come from semilocal functionals, and a hybrid too can misplace such a shell. That near the valence-band top, and at so high a charge, (+3/+2) may not lie in the gap at all, given the error of the correction for the cell's size. Not every starting structure settled in the search for a distortion that traps a hole at a charge of 0, so a lower state at a charge of +1 may have been missed.", "The levels on the other site are only for information, and are from r²SCAN's energies, counted from HSE06's valence-band top. On C1 it costs 0.12 eV more in mid-gap, and has (+4/+3) at 0.24 eV; (+3/+2) at 0.91 eV; (+2/+1) at 1.82 eV; (+1/0) at 2.35 eV; (0/−1) at 3.06 eV.", "Each charge's spin was chosen at a k-point that splits degenerate levels, and in PBEsol unless another came close there, so a higher one may be the true one. An electron that might trap itself beside it wasn't sought. Only the nearest neighbours are listed, so longer bonds may be left out. An element's sites are numbered in the order in which the structure lists them.", "No functional gave this defect settled charges or levels, so there are none to compare.", "Across a series of dopants on C's site in this crystal, r²SCAN, HSE06 and DD-RSH-CAM mostly agree on the trend of the levels that all three give as values. Among 26 dopants, 612 pairs of those levels have the same charges and lie at least 5% of the gap apart in some functional, and all three put 551 of these pairs in the same order. That leaves out any level that one of them doesn't settle, on which they may agree less. On whether a dopant can turn positive, negative, both or neither anywhere in the gap, they agree for 20 of the 24 whose stable charges all three give."]}, "run_times": {"this_property": ["Our DFT code, r²SCAN single point (8 atoms, 192 k-points): 10 s on 4 vCPUs (Intel Xeon).", "Our DFT code, HSE06 single point with band energies (8 atoms, 192 k-points, bands at 2 k-points): 10 s on 16 vCPUs (Intel Xeon).", "Our DFT code, r²SCAN single point with band energies (8 atoms, 300 k-points, bands at 4 k-points): 7 s on 4 vCPUs (Intel Xeon).", "Our DFT code, r²SCAN DFPT Γ-point phonons, permittivity and Born charges with their ground state (8 atoms, 192 k-points, further k-points of its own for the field's response): 13 s on 16 vCPUs (Intel Xeon).", "pydefect, finite-size charge corrections, 93 runs: 2 to 4 s each on 4 vCPUs, summing to 3.3 min.", "Its runs, timed or not, include those on the perfect crystal, and the semilocal search for the defect's structures."]}}